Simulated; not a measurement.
{"formula": "La2MnIr3Ge4", "space_group": "P-4m2", "property": "Bader charges", "method": {"name": "r²SCAN, with Bader's analysis of the density", "program": "our DFT code", "known_error": "In our tests on over 100 crystals, our DFT code's and VASP's mean charges of an element differed by 0.01 e in the median, and by about 0.3 e at most, in perchlorates, where our DFT code's match a calculation with all the electrons."}, "notes": ["Sites are numbered by element in the order of the structure's list, and are given only where an element's atoms differ by 0.05 e or more.", "A Bader charge is not an oxidation state: in a salt it's usually smaller, and in an alloy it also counts how the atoms share the space.", "Our own script averages the atoms' charges, and gives any maximum of the density on a bond between two like atoms of a non-metal or metalloid to those atoms.", "Electrons between the atoms, as in an electride, count as an atom's unless the density has a maximum there.", "The values leave out spin–orbit coupling.", "The remaining notes are on the crystal's structure and ground state.", "r²SCAN can give a metal moments that are too large, or that the real one lacks, and can choose the wrong order."], "structure": {"cell": {"a": 4.285, "c": 10.347}, "sites": [["La", "2g", 0, 0.5, 0.2577], ["Mn", "1a", 0, 0, 0], ["Ir", "1b", 0.5, 0.5, 0], ["Ir", "2g", 0, 0.5, 0.6228], ["Ge", "1c", 0.5, 0.5, 0.5], ["Ge", "1d", 0, 0, 0.5], ["Ge", "2g", 0, 0.5, 0.8634]], "relaxed_in": "r²SCAN", "starting_structure": "a calculated one from the Alexandria database"}, "values": {"mean_charges_e": {"La": 1.61, "Mn": 0.59, "Ir": -1.26, "Ge": 0.0}, "charges_of_unlike_sites_e": {"Ir1": -1.18, "Ir2": -1.31, "Ge1": 0.3, "Ge2": 0.31, "Ge3": -0.31}, "mean_basin_volumes_Å3": {"La": 20.6, "Mn": 13.7, "Ir": 23.2, "Ge": 16.4}}, "ground_state": {"method": "r²SCAN", "program": "our DFT code", "energy_above_hull_meV_per_atom": 30, "magnetic_order": "antiferromagnetic"}, "run_times": {"this_property": ["Our DFT code, r²SCAN single point with Bader charges (20 atoms, 256 k-points, spin-polarised): 90 s on 16 vCPUs (AMD EPYC)."]}}